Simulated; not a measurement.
{"step": "Ni(acac)2* → Ni(CH3C(O)CHC(CH2)O)(acac)* + H*", "covered_by": "acac*, 2 in the cell, or 1.3 a nm²", "abbreviations": {"acac": "acetylacetonate, C5H7O2"}, "face": "NiSi(111)", "about": "Part of a network of reactions for the thermal atomic layer deposition of NiSi on itself. The slab was cut from the crystal at rev-vdW-DF2's lattice (a = 5.156, b = 3.364, c = 5.600 Å), and is 8.2 Å thick, with its lowest 57% of atoms held and Ni and Si outermost. In rev-vdW-DF2 it had the lowest surface energy, by only 1 to 3%, of 39 endings of 9 low-index faces that aren't polar, each in its smallest cell, at chemical potentials midway between those of the film's equilibria with its two neighbouring solids. In rev-vdW-DF2's tests of this slab with Cl, CO and an adatom, a finer k-mesh than the energies' moved an energy of adsorption by up to 0.01 eV (0.8%), a wider cell (where the site was the same) by 0.009 eV (0.7%), and more held layers by 0.03 eV (2.3%), where the percentages are of those energies' mean size.", "method": "Plane-wave PAW DFT in our DFT code. rev-vdW-DF2 made the structures and vibrations, from starts that learned potentials proposed, and r²SCAN+rVV10, optB88-vdW and RPBE are single points on those structures. optB88-vdW is close kin to rev-vdW-DF2, so their agreement shows little. RPBE has no dispersion, so it binds large fragments too weakly, to the slab and to each other. A star marks what is adsorbed. Energies are electronic, with no zero-point energy unless they say so. PET-MAD ran with D3 dispersion. The slab is Ni56Si64, with its lowest 68 atoms held, in a cell of 1.54 nm² by 27.5 Å, with a dipole correction. Its k-mesh is 2×2 shifted for structures and 3×3 shifted for energies, which are extrapolated from a Gaussian smearing of 0.2 eV. Each energy had a search for lower electronic states. rev-vdW-DF2's also tested for a magnet, and the other methods have spin only where it found one. In a bond or a structure the slab's atoms are marked (s) and the layer's (l), and z is from the slab's highest atom under the layer alone. Atoms count as bonded within 1.22 times the sum of their covalent radii plus 0.1 Å, and hollows of different stacking aren't told apart. Wavenumbers are with the slab held still, so by the reduced mass the stretch of a bond to one of its atoms is too low, by up to about half where that atom is much the lighter. The layer is held still too, so the stretch of a heavy atom's bond to one of its light atoms can be several times too low. The layer's copies are spectators, and whatever the equation names is added to them. Every structure has that same count, which stay whole on the slab but are arranged anew, and its energy is taken against the layer alone, as its own search arranged it, which needn't be the lowest way. What is added can squeeze the spectators into the rest of a small cell, which can cost more than on a wide face at this coverage. Only a metal atom that is added, bare or in a complex, may bond to spectators, and not if one of its ligands is their like. Any other bond to one counts as another species, and so as another step. Whether such a layer would form, or last at a process's temperature, isn't tested here. Each reactant and product is at its lowest found, in a cell of its own with the whole layer. But Ni(acac)2* was sought by landing the free molecule, so a lower form may lie behind a barrier. A path may pass through such a form, and the values still count from the given one.", "the_layer_alone_in_rev-vdW-DF2": {"copies_by_their_bonds": {"C to 1 Ni; C to 1 Si; O to 1 Si (×2)": 2}}, "search": "The learned potential PET-MAD began 18 scans and 40 guesses with the bonds half made, tried tops in 160 further arrangements of the spectators, and refined the lowest. DFT tried 2 of its lowest paths, and a lower one may exist. Moves between sites, of the spectators too, are taken to be faster than the step.", "known_errors": ["Against 15 barriers of small molecules on Ru, Rh, Ir and NiAl, derived from measurements (three are those of functionals that match molecular beams, one of them RPBE), the mean absolute error was 0.41 eV (46% of the mean size) in rev-vdW-DF2, 0.50 (55%) in r²SCAN+rVV10, 0.35 (39%) in optB88-vdW and 0.16 (18%) in RPBE. On average rev-vdW-DF2 put the 7 from the gas 0.56 eV (77%) too low, the 5 splittings on the surface 0.29 eV (31%) too low and the 3 recombinations 0.28 eV (22%) too high. In rev-vdW-DF2, 29 differences between them of over 0.2 eV (0.87 on average) were 58% off, and 86% had the right sign. So rev-vdW-DF2 missed our pass mark (0.2 eV and 25%, with differences under 50% off and 85% right in sign). RPBE met it. Trends between faces are barely tested. No measured case had a halogen, a precursor or a large ligand, or was on Mo or a silicide.", "In all 26 whole reactions that were checked against tabulated enthalpies (of metal halides, carbonyls and RuO₄), all four methods put the way from the gaseous precursor to the film too far uphill, by a mean 1.6 to 1.9 eV a molecule (47% to 57% of the mean size). Their spread doesn't show this error, and how it's shared among the steps is unknown.", "That check is of clean faces. Among spectators only two values were checked, water's binding among O on Ru and CO's barrier to burning among O on Rh (with 0.44 of a layer, against the measured 0.5), and the mean absolute error was 0.18 eV (20% of the mean size) in rev-vdW-DF2, 0.33 (37%) in r²SCAN+rVV10, 0.18 (21%) in optB88-vdW and 0.27 (30%) in RPBE. These are too few for a pass.", "A lower arrangement may exist. A fragment that is no step's reactant has seldom had such a start.", "Of 161 random states and tops on covered faces, a search twice as long from another seed found one lower by over 0.1 eV for 29 (18%), by 1.12 eV at most, and only a higher one for 25. It found one for 1 of the 2 that had none.", "In 14 random cases with no spin in the narrower cells, VASP's r²SCAN+rVV10 gave the saddles' heights over their two ends within 0.008 eV of this program's on average (1.0% of their mean size), and 0.04 eV at worst."], "outcome": "The top is a saddle that was converged on DFT's forces, with a negative curvature along its mode. DFT relaxations from its two sides gave the structures before and after it. Those could stop at 0.05 eV/Å, so either may be a shelf and no true minimum.", "top_above_the_reactants_eV": {"covered": {"rev-vdW-DF2": 1.16, "r²SCAN+rVV10": 1.19, "optB88-vdW": 1.19, "RPBE": 1.33, "range": "0.17 eV, 14% of their mean size (0.03 eV without RPBE)"}, "clean": {"rev-vdW-DF2": 0.47, "r²SCAN+rVV10": 0.49, "optB88-vdW": 0.64, "RPBE": 0.74}}, "top_above_the_free_molecule_eV": {"covered": {"rev-vdW-DF2": -0.6, "r²SCAN+rVV10": -0.75, "optB88-vdW": -0.95, "RPBE": 2.21, "range": "3.16 eV, 280% of their mean size (0.35 eV without RPBE)", "signs": "differ, but only by RPBE's"}, "clean": {"rev-vdW-DF2": -2.0, "r²SCAN+rVV10": -2.37, "optB88-vdW": -2.01, "RPBE": 0.74}}, "rise_of_the_top_from_the_clean_face_eV": {"rev-vdW-DF2": 1.4, "r²SCAN+rVV10": 1.62, "optB88-vdW": 1.06, "RPBE": 1.47, "range": "0.56 eV, 40% of their mean size (0.56 eV without RPBE)", "signs": "agree"}, "entrance": "PET-MAD pressed the molecule through the layer onto the slab and lifted it off in several ways, and DFT relaxed only the highest point of the lowest one or two, with the height of its centre held and springs that keep its bonds from stretching far, which can raise it. A point whose layer then moved by over 0.8 Å is passed over, so the easiest way in may be lower. It lay 4.6 Å from the slab, and at -0.15 eV against the free molecule in rev-vdW-DF2. So no clear barrier over the gas was seen, but the potential may hide one further in. The layer moved by up to 0.3 Å in that relaxation, so a point further in may lie higher.", "rates": {"about": "By transition-state theory, at kT/h over the highest in free energy of the top and the two sides, with no tunnelling, diffusion or count of equivalent paths. Where two fragments meet, a constant is per site, and is to be multiplied by both coverages. The adsorbate's atoms vibrate harmonically on a rigid slab, with imaginary modes and those under 50 cm⁻¹ raised to that, which understates the entropy of what is loosely bound. They leave out the layer's own vibrations and the entropy of its arrangements. The products apart have no energy here, so no rise to them is counted.", "°C": [200, 300, 400], "forward": {"rev-vdW-DF2_zero_point_change_to_the_top_eV": -0.18, "rev-vdW-DF2_prefactor_over_the_top_at_300_°C_per_s": "1.8e+12", "log10_rate_constant_per_s": {"rev-vdW-DF2": [1.8, 3.7, 5.0], "r²SCAN+rVV10": [1.5, 3.4, 4.8], "optB88-vdW": [1.5, 3.5, 4.8], "RPBE": [0.0, 2.2, 3.8], "range": [1.8, 1.5, 1.2], "range_without_RPBE": [0.3, 0.3, 0.2]}}, "from_the_gas": {"about": "Of an ideal gas that is trapped at every collision, and then either leaves or takes this step, on 15 sites a nm². It assumes a free way to where the path begins, which may be a ready hole in the layer, so the real chance may be orders of magnitude lower.", "collisions_per_site_and_s_at_10_Pa": [5000.0, 4600.0, 4200.0], "log10_chance_per_collision_if_the_way_in_is_free": {"rev-vdW-DF2": [-0.4, -1.6, -2.5], "r²SCAN+rVV10": [0.0, -0.4, -1.4], "optB88-vdW": [0.0, 0.0, -0.3], "RPBE": [-30.1, -26.3, -23.6], "range": [30.1, 26.3, 23.3], "range_without_RPBE": [0.4, 1.6, 2.2]}}}, "in_rev-vdW-DF2": {"apart": {"Ni(acac)2*": "Ni to 1 Ni and 3 Si; C to 1 Si (×2); O to 1 Si (×2)"}, "along_the_path": {"before": {"eV_against_the_top_on_the_structures_mesh": -1.16, "parting_C25–H27_Å": 1.1, "bonded": "Ni to 1 Ni and 3 Si; C to 1 Si (×2); O to 1 Si (×2)"}, "top": {"eV_against_the_top_on_the_structures_mesh": 0.0, "parting_C25–H27_Å": 1.99, "bonded": "Ni to 1 Ni and 2 Si; C to 1 Si (×2); O to 1 Si (×2); H to 1 Ni and 1 Si"}, "after": {"eV_against_the_top_on_the_structures_mesh": -0.03, "parting_C25–H27_Å": 2.48, "bonded": "Ni to 1 Ni and 2 Si; C to 1 Si (×2); O to 1 Si (×2); H to 1 Ni and 1 Si"}}, "at_the_top": {"bonds_to_the_slab_Å": {"Ni1–Si(s)": [2.22, 2.43], "Ni1–Ni(s)": [2.4], "C6–Si(s)": [2.0], "O7–Si(s)": [1.71], "O15–Si(s)": [1.74], "C22–Si(s)": [1.99], "H27–Ni(s)": [1.65], "H27–Si(s)": [1.9]}, "own_bonds_Å": {"C2–C6": 1.53, "C6–O7": 1.44, "C6–C8": 1.51, "C8–C10": 1.35, "C10–C11": 1.5, "Ni1–O15": 2.1, "C10–O15": 1.38, "C16–C20": 1.5, "Ni1–O21": 2.09, "C20–O21": 1.25, "C20–C22": 1.49, "C22–C24": 1.54, "C24–C25": 1.38, "Ni1–O29": 2.0, "C24–O29": 1.29}, "bader_charge_e": -3.12, "bader_charges_e": {"Ni1": 0.29, "C2": 0.02, "C6": -0.06, "O7": -1.28, "C8": -0.04, "C10": 0.47, "C11": 0.03, "O15": -1.34, "C16": 0.0, "C20": 0.88, "O21": -1.1, "C22": -0.56, "C24": 0.72, "C25": -0.1, "O29": -1.11}, "work_function_eV": {"the_layer_alone": 4.22, "with_it": 3.64}, "wavenumbers_cm-1": "388i 64 77 101 109 115 140 154 161 165 177 182 190 196 215 223 233 252 259 266 270 306 312 322 333 379 412 435 484 497 509 561 569 604 617 658 659 673 698 753 773 805 836 878 894 937 957 992 1002 1003 1014 1030 1049 1056 1115 1134 1158 1170 1234 1266 1294 1327 1338 1360 1390 1402 1410 1414 1417 1430 1434 1500 1571 1606 2916 2937 2946 2963 2985 2991 3000 3003 3035 3041 3057 3065 3158", "to_the_nearest_spectators_Å": ["H17–H(l) 2.19", "C11–H(l) 2.56"], "structure_Å": "Ni1 0.00 0.00 1.16; C2 5.08 0.00 2.56; H3 5.55 0.80 1.98; H4 4.70 0.42 3.51; H5 5.84 -0.76 2.79; C6 3.93 -0.64 1.77; O7 3.01 0.42 1.40; C8 3.20 -1.59 2.69; H9 3.71 -1.81 3.63; C10 1.89 -1.92 2.64; C11 1.05 -2.35 3.81; H12 0.48 -3.26 3.56; H13 1.66 -2.51 4.71; H14 0.31 -1.56 4.01; O15 1.11 -1.75 1.52; C16 -0.91 3.37 3.65; H17 -1.02 4.30 3.07; H18 -1.78 3.31 4.33; H19 0.02 3.41 4.22; C20 -0.89 2.21 2.70; O21 0.17 1.58 2.52; C22 -2.18 1.81 2.07; H23 -3.00 2.48 2.36; C24 -2.46 0.37 2.52; C25 -3.74 0.07 2.95; H26 -4.44 0.86 3.22; H27 -4.40 0.20 1.08; H28 -4.00 -0.96 3.17; O29 -1.53 -0.50 2.35; Si(s) -1.29 -0.63 -0.53; Ni(s) 0.02 1.60 -0.62; Si(s) 2.05 0.57 -0.01; Si(s) 4.65 -1.30 0.03; Si(s) 1.42 -2.20 -0.13; Si(s) -2.14 1.69 0.08; Si(s) -5.52 0.99 -0.24; Ni(s) -3.59 -0.14 -0.32; H(l) -2.73 5.55 2.53; H(l) 2.83 -4.17 3.47"}}, "notes": ["Ni(acac)2* is bound differently on the clean face (Ni to 1 Si; C to 1 Si; O to 1 Si (×2)), so the two faces' values are of unlike states.", "In RPBE the reactant lies above the free molecule at this structure, so barriers and rates from that state mean little there."], "run_times": ["a search for a fragment's layers with the learned potential PET-MAD (190 atoms): 1,984 s on 16 vCPUs (AMD EPYC).", "anneals by molecular dynamics, and relaxations with a learned potential, and not DFT (148 atoms): 130 s on one shared H100.", "relaxations with a learned potential, and not DFT (148 atoms): 3 s on one shared H100.", "rev-vdW-DF2 relaxation of a slab in our DFT code, 4 runs (148 atoms): 270 to 532 s each on 16 vCPUs (AMD EPYC).", "rev-vdW-DF2 single point on a slab in our DFT code, with a search for lower electronic states, 2 runs (148 atoms): 64 to 900 s each on 16 vCPUs (AMD EPYC).", "a search for a fragment's poses with the learned potential PET-MAD (149 atoms): 3,573 s on 16 vCPUs (AMD EPYC).", "a search for a step's saddles with the learned potential PET-MAD, 2 runs (149 to 177 atoms): 3,534 to 7,239 s each on 16 vCPUs (AMD EPYC, Intel Xeon).", "a search for a fragment's poses among spectators with the learned potential PET-MAD (177 atoms): 2,500 s on 16 vCPUs (Intel Xeon).", "rev-vdW-DF2 search for a saddle and its ends in our DFT code, with the learned potential PET-MAD choosing the steps (177 atoms): 13,351 s on 16 vCPUs (Intel Xeon).", "r²SCAN+rVV10 single point on a slab in our DFT code, with a search for lower electronic states, 2 runs (148 to 177 atoms): 286 to 333 s each on 16 vCPUs (AMD EPYC).", "optB88-vdW single point on a slab in our DFT code, with a search for lower electronic states, 2 runs (148 to 177 atoms): 105 to 122 s each on 16 vCPUs (AMD EPYC).", "RPBE single point on a slab in our DFT code, with a search for lower electronic states, 2 runs (148 to 177 atoms): 74 to 180 s each on 16 vCPUs (AMD EPYC, Intel Xeon).", "a run of our DFT code that needed more memory (177 atoms): 901 s on 16 vCPUs (AMD EPYC).", "rev-vdW-DF2 single point on a slab in our DFT code, with a search for lower electronic states (177 atoms): 747 s on 32 vCPUs (Intel Xeon).", "rev-vdW-DF2 force constants of an adsorbate by finite differences in our DFT code, 5 runs (177 atoms): 1,246 to 3,315 s each on 16 vCPUs (AMD EPYC, Intel Xeon)."]}